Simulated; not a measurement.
{"formula": "CuFeF6", "space_group": "Fm-3m", "property": "relaxed structure and formation energy", "method": {"name": "r²SCAN+U (U = 2.5 eV on Fe)", "program": "dft", "known_error": "On oxides and halides with a U in our tests, it missed measured formation enthalpies by 0.03 eV per atom and volumes by 1% on average. Its competing phases and elements may have used one too. Put on one zero, their energies agreed within 0.13 meV per atom in nine of ten, but about one magnetic run in fifty ended in another state."}, "notes": ["A learned potential took the relaxation's first steps, and DFT finished it. No distortion of lower symmetry was looked for, except any that an order of spins or orbitals brings, so the crystal may be unstable against one.", "The hull is built from a list of measured and predicted phases of these elements, in the same method. Most of those were relaxed by a learned potential and then loosely by DFT, which in a few left the potential's cell as it was.", "The energies of the metals with a U, and of O₂, F₂ and Cl₂, each have a shift that is fitted to measured formation enthalpies.", "In our tests on fluorides of Cr and Co, the method favoured the metal's higher valence by about 0.2 eV per metal atom, which bears on the energy above the hull.", "The formation energy is relative to fcc Cu, Fe's fitted energy and F₂'s fitted energy.", "r²SCAN+U can choose the wrong magnetic order, or give one to a crystal that really has none."], "caution": "Some of these results are doubtful; see the notes after them.", "values": {"formation_energy_eV_per_atom": -2.143, "energy_above_hull_meV_per_atom": 19, "band_gap_eV": 1.46, "gap_is_direct": false, "least_direct_gap_eV": 1.91, "density_g_per_cm3": 3.57, "volume_Å3_per_atom": 13.56, "magnetic_order": "ferrimagnetic", "kind_of_order_is_decided_in_this_method": true, "net_moment_μB_per_formula_unit": 3.0, "dimensions_of_bonding": 3, "is_polar": false, "nearest_neighbours_Å": {"Cu–F": 1.88, "Fe–F": 1.9}, "neighbours": {"Cu": "6 F at 1.88 Å [CuF₆ octahedron]", "Fe": "6 F at 1.90 Å [FeF₆ octahedron]", "F": "1 Cu at 1.88 Å and 1 Fe at 1.90 Å (Cu–F–Fe 180°)"}, "shortest_distances_of_other_pairs_Å": {"Cu–Fe": 3.79}, "lowest_mixture_of_other_formulas": [{"formula": "CuF3", "space_group": "R-3c", "share_of_atoms": 0.5, "formation_energy_eV_per_atom": -1.678, "structure_is_from": "our own calculations"}, {"formula": "FeF3", "space_group": "R-3c", "share_of_atoms": 0.5, "formation_energy_eV_per_atom": -2.638, "structure_is_from": "the Materials Project"}], "energy_above_that_mixture_meV_per_atom": 15}, "structure": {"cell": {"a": 7.57}, "sites": [["Cu", "4a", 0, 0, 0], ["Fe", "4b", 0.5, 0.5, 0.5], ["F", "24e", 0.2486, 0, 0]], "relaxed_in": "r²SCAN+U (U = 2.5 eV on Fe)", "before_relaxation": {"source": "a calculated one from the Alexandria database", "space_group": "Fm-3m", "cell": {"a": 7.667}, "sites": [["Cu", "4a", 0, 0, 0], ["Fe", "4b", 0.5, 0.5, 0.5], ["F", "24e", 0.2494, 0, 0]]}}, "notes_on_the_results": {"notes": ["Through its 6 F, Cu shares corners with 6 Fe. Through its 6 F, Fe shares corners with 6 Cu.", "The crystal lies 19 meV per atom above another structure of this formula, one from our own calculations in space group R-3. That structure has a formation energy of −2.162 eV per atom and 12.0 Å³ per atom, and is listed with 8 atoms in its primitive cell. On its own mesh of k-points, that structure's gap is 1.8 eV in r²SCAN+U (a full calculation may find another magnetic order, and a gap that differs by about 1 eV).", "The relaxed crystal is itself among the listed phases, one from Alexandria.", "Occupations of the d shells' natural orbitals, out of 1 for each spin, with U = 2.5 eV on Fe: Fe, majority 0.99 × 3, 0.96 × 2 and minority 0.21 × 2, 0.09 × 3.", "The band gap is indirect, from L to X. Both edges of the gap belong to the majority spin. The least direct gap within one spin lies at X.", "The crystal has moments on Cu, which has no U, and in our tests on such compounds the gap in r²SCAN+U was typically a third of HSE06's."]}, "run_times": {"relaxation_and_ground_state": ["The learned potential PET-OMat, first guess at the structure, which DFT may not use (8 atoms): 9 s on 4 vCPUs (AMD EPYC).", "r²SCAN+U single point, 10 runs (spin-polarised): from 7 s (8 atoms, 5×5×5 k-mesh) to 18 s (16 atoms, 108 k-points, light settings) on 4 vCPUs, summing to 1.8 min.", "r²SCAN+U search for the lowest filling of the orbitals (8 atoms, 3×3×3 k-mesh, spin-polarised, light settings): 8 s on 4 vCPUs (AMD EPYC).", "r²SCAN+U relaxation, 2 runs (8 atoms, spin-polarised): 12 s (5×5×5 k-mesh, 5 steps) and 14 s (6×6×6 k-mesh, 6 steps) on 4 vCPUs (AMD EPYC).", "r²SCAN+U single point, 2 runs (8 atoms): 6 s (6×6×6 k-mesh, light settings) and 9 s (5×5×5 k-mesh, spin-polarised) on 4 vCPUs (AMD EPYC).", "r²SCAN+U single point with band energies, 4 runs (8 atoms, 7×7×7 k-mesh, spin-polarised): from 5 s (bands at 4 k-points) to 9 s (bands at 31 k-points) on 4 vCPUs (AMD EPYC), summing to 26 s.", "Together these used 13 vCPU-minutes."]}}